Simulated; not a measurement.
{"step": "Al(CH3)Cl* → AlCl* + CH3*", "face": "NiAl(100)", "about": "Part of a network of reactions for the thermal atomic layer deposition of NiAl on itself. The slab was cut from the crystal at rev-vdW-DF2's lattice (a = 2.881 Å), and is 8.6 Å thick, with its lowest 57% of atoms held and Al outermost. In rev-vdW-DF2 its surface energy is 26% above that of the lowest face that was tried, (110), at chemical potentials midway between those of the film's equilibria with its two neighbouring solids. In rev-vdW-DF2's tests of this slab with Cl, CO and an adatom, a finer k-mesh than the energies' moved an energy of adsorption by up to 0.02 eV (1.4%), a wider cell (where the site was the same) by 0.007 eV (0.4%), and more held layers by 0.03 eV (1.9%), where the percentages are of those energies' mean size.", "method": "Plane-wave PAW DFT in our DFT code. rev-vdW-DF2 made the structures and vibrations, from starts that learned potentials proposed, and r²SCAN+rVV10, optB88-vdW and RPBE are single points on those structures. optB88-vdW is close kin to rev-vdW-DF2, so their agreement shows little, and RPBE has no dispersion, so it binds large fragments too weakly. A star marks what is adsorbed. Each fragment is alone in its cell on a clean face, where a film that grows is crowded and rough. Energies are electronic, with no zero-point energy unless they say so. The slab is Al48Ni36, with its lowest 48 atoms held, in a cell of 1.00 nm² by 25 Å, with a dipole correction. Its k-mesh is 2×2 shifted for structures and 3×3 shifted for energies, which are extrapolated from a Gaussian smearing of 0.2 eV. Each energy had a search for lower electronic states. rev-vdW-DF2's also tested for a magnet, and the other methods have spin only where it found one. Wavenumbers are with the slab held still, so by the reduced mass the stretch of a bond to one of its atoms is too low, by up to about half where that atom is much the lighter. Reactants and products are each at their lowest found, and apart, from runs that aren't among those timed here. Atoms count as bonded within 1.22 times the sum of their covalent radii plus 0.1 Å, and hollows of different stacking aren't told apart.", "search": "The learned potential PET-MAD began 18 scans and 40 guesses with the bonds half made, and refined the lowest, which it also tried at 24 other places. Another learned potential climbed from 32 copies of the lowest tops. DFT tried 2 of the lowest paths, and a lower one may exist. Moves between sites and conformers are taken to be faster than the step. One calculator jumped between all these structures, which is the likely cause of any warning on its trajectory's energy.", "known_errors": ["Against 15 barriers of small molecules on Ru, Rh, Ir and NiAl, derived from measurements (three are those of functionals that match molecular beams, one of them RPBE), the mean absolute error was 0.41 eV (46% of the mean size) in rev-vdW-DF2, 0.50 (55%) in r²SCAN+rVV10, 0.35 (39%) in optB88-vdW and 0.16 (18%) in RPBE. On average rev-vdW-DF2 put the 7 from the gas 0.56 eV (77%) too low, the 5 splittings on the surface 0.29 eV (31%) too low and the 3 recombinations 0.28 eV (22%) too high. In rev-vdW-DF2, 29 differences between them of over 0.2 eV (0.87 on average) were 58% off, and 86% had the right sign. So rev-vdW-DF2 missed our pass mark (0.2 eV and 25%, with differences under 50% off and 85% right in sign). RPBE met it. Trends between faces are barely tested. No measured case had a halogen, a precursor or a large ligand, or was on Mo or a silicide.", "In all 26 whole reactions that were checked against tabulated enthalpies (of metal halides, carbonyls and RuO₄), all four methods put the way from the gaseous precursor to the film too far uphill, by a mean 1.6 to 1.9 eV a molecule (47% to 57% of the mean size). Their spread doesn't show this error, and how it's shared among the steps is unknown.", "A random 162 steps were searched again on PET-MAD alone, about three times as hard and from another seed. In rev-vdW-DF2 its top was over 0.1 eV lower (about 14% of a typical barrier) in 24, and that much higher in 11. Only 10 of the lower ones were converged saddles that lead to the products, and those were at most 0.5 eV lower.", "As a test of the program alone, VASP made r²SCAN+rVV10 single points on the same structures for 1099 steps of smaller fragments without spin. Its barriers differed from our DFT code's by a mean 0.004 eV (0.6% of their mean size), and by at most 0.03."], "outcome": "The top is a saddle that was converged on DFT's forces, with a negative curvature along its mode. DFT relaxations from its two sides gave the structures before and after it. Those could stop at 0.05 eV/Å, so either may be a shelf and no true minimum. The Al–C distance is already 2.76 Å in the minimum before this saddle, which is past what counts as a bond. DFT also followed that first stretch, and its top lies 0.10 eV lower in rev-vdW-DF2, though that is no converged saddle.", "top_above_the_reactants_eV": {"rev-vdW-DF2": 0.45, "r²SCAN+rVV10": 0.46, "optB88-vdW": 0.47, "RPBE": 0.45, "range": "0.02 eV, 4% of their mean size (0.02 eV without RPBE)"}, "reaction_energy_eV": {"rev-vdW-DF2": -0.46, "r²SCAN+rVV10": -0.5, "optB88-vdW": -0.48, "RPBE": -0.6, "range": "0.14 eV, 27% of their mean size (0.04 eV without RPBE)", "signs": "agree"}, "rates": {"about": "By transition-state theory, at kT/h over the highest in free energy of the top and the two sides, with no tunnelling, diffusion or count of equivalent paths. Where two fragments meet, a constant is per site, and is to be multiplied by both coverages. The adsorbate's atoms vibrate harmonically on a rigid slab, with imaginary modes and those under 50 cm⁻¹ raised to that, which understates the entropy of what is loosely bound.", "°C": [200, 300, 400], "forward": {"rev-vdW-DF2_zero_point_change_to_the_top_eV": -0.03, "rev-vdW-DF2_prefactor_over_the_top_at_300_°C_per_s": "1.9e+12", "log10_rate_constant_per_s": {"rev-vdW-DF2": [7.7, 8.5, 9.1], "r²SCAN+rVV10": [7.6, 8.5, 9.0], "optB88-vdW": [7.6, 8.4, 9.0], "RPBE": [7.8, 8.6, 9.1], "range": [0.2, 0.2, 0.1], "range_without_RPBE": [0.1, 0.1, 0.1]}}, "backward": {"rev-vdW-DF2_zero_point_change_to_the_top_eV": -0.02, "rev-vdW-DF2_prefactor_over_the_top_at_300_°C_per_s": "8.9e+11", "log10_rate_constant_per_s": {"rev-vdW-DF2": [2.5, 4.1, 5.3], "r²SCAN+rVV10": [2.0, 3.7, 5.0], "optB88-vdW": [2.1, 3.8, 5.1], "RPBE": [1.0, 2.9, 4.3], "range": [1.5, 1.2, 1.0], "range_without_RPBE": [0.5, 0.4, 0.3]}}}, "in_rev-vdW-DF2": {"apart": {"Al(CH3)Cl*": "Al to 2 Al; Cl to 1 Al", "AlCl*": "Al to 4 Al", "CH3*": "C to 1 Al"}, "along_the_path": {"before": {"eV_against_the_top_on_the_structures_mesh": -0.1, "parting_Al1–C2_Å": 2.76, "bonded": "Al to 4 Al; C to 1 Al"}, "top": {"eV_against_the_top_on_the_structures_mesh": 0.0, "parting_Al1–C2_Å": 3.27, "bonded": "Al to 4 Al; C to 1 Al"}, "after": {"eV_against_the_top_on_the_structures_mesh": -0.86, "parting_Al1–C2_Å": 4.52, "bonded": "Al to 4 Al; C to 1 Al"}}, "at_the_top": {"bonds_to_the_slab_Å": {"Al1–Al(s)": [2.58, 2.67, 2.68, 2.88], "C2–Al(s)": [2.08]}, "own_bonds_Å": {"C2–H3": 1.12, "C2–H4": 1.1, "C2–H5": 1.11, "Al1–Cl6": 2.13}, "bader_charge_e": -0.95, "bader_charges_e": {"Al1": 0.63, "C2": -0.71, "H3": -0.09, "H4": 0.02, "H5": 0.02, "Cl6": -0.82}, "work_function_eV": {"clean": 4.22, "with_it": 4.91}, "largest_move_of_a_slab_atom_Å": 0.23, "wavenumbers_cm-1": "61i 47 62 129 147 159 179 201 405 506 545 638 1192 1342 1376 2739 2920 3007", "structure_Å": "Al1 0.00 0.00 1.90; C2 -0.10 3.27 2.01; H3 0.16 4.35 1.99; H4 0.67 2.78 2.63; H5 -1.05 3.26 2.56; Cl6 -0.01 0.19 4.03; Al(s) -0.43 2.29 0.21; Al(s) 1.87 0.65 0.09; Al(s) -2.00 -0.08 0.13; Al(s) 0.30 -1.75 0.03"}}, "run_times": ["a search for a fragment's poses with the learned potential PET-MAD (90 atoms): 464 s on 16 vCPUs (AMD EPYC).", "a search for a step's saddles with the learned potential PET-MAD (90 atoms): 1,671 s on 16 vCPUs (Intel Xeon).", "rev-vdW-DF2 search for a saddle and its ends in our DFT code, with the learned potential PET-MAD choosing the steps, 2 runs (90 atoms): 618 to 2,242 s each on 16 vCPUs (AMD EPYC, Intel Xeon).", "rev-vdW-DF2 relaxation of a slab in our DFT code (84 atoms): 53 s on 16 vCPUs (Intel Xeon).", "rev-vdW-DF2 single point on a slab in our DFT code, with a search for lower electronic states, 3 runs (84 to 90 atoms): 25 to 516 s each on 16 vCPUs (AMD EPYC, Intel Xeon).", "r²SCAN+rVV10 single point on a slab in our DFT code, with a search for lower electronic states, 2 runs (84 to 90 atoms): 214 to 234 s each on 16 vCPUs (Intel Xeon).", "optB88-vdW single point on a slab in our DFT code, with a search for lower electronic states, 2 runs (84 to 90 atoms): 37 to 39 s each on 16 vCPUs (AMD EPYC).", "RPBE single point on a slab in our DFT code, with a search for lower electronic states, 2 runs (84 to 90 atoms): 45 to 58 s each on 16 vCPUs (AMD EPYC, Intel Xeon).", "searches for saddles and their ends with a learned potential, and not DFT (90 atoms): 17 s on one shared H100.", "rev-vdW-DF2 force constants of an adsorbate by finite differences in our DFT code (90 atoms): 1,397 s on 16 vCPUs (Intel Xeon)."]}